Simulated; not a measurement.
{"formula": "AgSb2F12", "space_group": "P-1", "property": "pair of antisites", "of": {"defect": "Ag and Sb on each other's sites", "charge": 0}, "method": {"name": "r²SCAN+rVV10 supercell, relaxed in a fixed cell", "program": "dft", "known_error": "It wasn't checked against measurement; in our tests larger cells changed it by up to 0.52 eV, and may change it by more where the two atoms aren't neighbours or leave their sites."}, "notes": ["Only the neutral defect was calculated, though in a crystal with a gap a charged one may cost less.", "The values leave out spin–orbit coupling.", "The remaining notes are on the crystal's structure and ground state.", "Without a U, the gap in r²SCAN+rVV10 of a compound with moments on an open d shell can be several times too narrow.", "r²SCAN+rVV10 can choose the wrong magnetic order, or give one to a crystal that really has none."], "caution": "Some of these results are doubtful; see the notes after them.", "structure": {"cell": {"a": 5.01, "b": 5.343, "c": 8.515, "alpha": 76.81, "beta": 89.74, "gamma": 68.05}, "sites": [["Ag", "1a", 0, 0, 0], ["Sb", "2i", 0.2392, 0.5262, 0.7273], ["F", "2i", 0.1507, 0.2515, 0.2742], ["F", "2i", 0.1736, 0.2762, 0.6274], ["F", "2i", 0.1991, 0.2896, 0.9352], ["F", "2i", 0.3068, 0.7428, 0.8704], ["F", "2i", 0.3091, 0.7527, 0.546], ["F", "2i", 0.3623, 0.6954, 0.2214]], "relaxed_in": "r²SCAN+rVV10", "starting_structure": "a measured one from the Crystallography Open Database"}, "values": {"energy_to_exchange_two_nearby_atoms_eV": null}, "ground_state": {"method": "r²SCAN+rVV10", "program": "dft", "energy_above_hull_meV_per_atom": 0, "magnetic_order": "antiferromagnetic", "kind_of_order_is_decided_in_this_method": false}, "notes_on_the_results": {"notes": ["Those differ slightly, which adds to the error of any difference between the runs, and can by itself fail a check.", "Its energy isn't settled. Of the 34 atoms over 5.0 Å away, it moves 1 by more than the 0.5 Å that is allowed. The largest such move is F's 0.59 Å, so the supercell may be too small for it, or the crystal unstable. In a supercell of 90 atoms that repeats every 10.7 Å, the calculation gave 3.14 eV for the exchange of Ag–Sb (3.69 Å). The cell's net moment changed by 0.27 μB. A lone swap's energy in this crystal may be very different, so nothing here counts as a value. A learned potential (PET-OMat) gave DFT its first guess.", "The remaining notes are on the crystal's structure and ground state.", "Its volume ends 7% smaller than in the measured structure from which it began. The calculation leaves out thermal and zero-point expansion.", "The magnetic order is undecided, since the lowest states are too close to rank with confidence.", "The gap depends on the order: in r²SCAN+rVV10 and on the same k-points, another state, with a net moment of 1.0 μB per formula unit, has a gap that is 0.10 eV narrower."]}, "run_times": {"this_property": ["The learned potential PET-OMat, relaxations of a supercell with an antisite pair (90 atoms, 3 defect positions): 2.9 min on 16 vCPUs (Intel Xeon).", "r²SCAN+rVV10 relaxation in a fixed cell, 5 runs (90 atoms, 8 k-points, spin-polarised): from 3.6 min (9 steps) to 5.9 min (13 steps) on 16 vCPUs (Intel Xeon), summing to 25 min.", "r²SCAN+rVV10 single point, 10 runs (spin-polarised): from 15 s (30 atoms, 24 k-points) to 3.1 min (90 atoms, 8 k-points) on 16 vCPUs (Intel Xeon), summing to 16 min.", "r²SCAN+rVV10 single point (90 atoms, 8 k-points, spin-polarised): 10 min on 16 vCPUs (Intel Xeon).", "Together these used 15 vCPU-hours.", "Its runs, timed or not, include those on the perfect crystal."]}}